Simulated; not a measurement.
{"material": "amorphous SiO₂/largely crystalline HfO₂ with an oxide layer of 50% La and 50% Zr", "family": "dipole layers between amorphous silica and largely crystalline hafnia", "design": {"dopant": "Zr", "codopant": "La", "share": 50}, "added_cations_1e14_per_cm2": {"La": 3.63, "Zr": 3.63}, "method": "Learned potentials made this structure. NEP89 quenched the two films, and PET-MAD relaxed them, and then, with every mass set to 25 u, melted the middle of the stack at 5000 K, held it at 3200 K for 4.5 ps, cooled it to 1400 K in 9 ps and then to 100 K, and relaxed it. r²SCAN at 500 eV (PAW, Γ point, dipole correction) then relaxed it for up to 12 steps, towards 0.12 eV/Å. Atoms tagged 0 stayed where the potentials put them, and those tagged 2 moved as one body. The undoped stacks' and crystalline oxides' values were calculated beforehand in the DFT code, with the same PAW files. A threshold shift is the vacuum step of a blank, which is the same stack with a layer of HfO₂, less this stack's.", "check_against_measurements": "This method missed its check: for six elements, differences between mean shifts were 0.32 V off, where 0.25 was allowed and predicting no change gives 0.44. That supports a large change's direction, and not its size. The other quantities are unchecked. No measured shift was compared for Zr.", "limits": "There is no silicon channel, gate metal or fixed charge, and the layer was put at the interface by hand. The potentials have no explicit long-range electrostatics. PET-MAD's energies favour large dipoles more than r²SCAN's do, so it probably exaggerates differences between layers. The slab's free faces can set its gap. The melt's height is fixed by an assumed volume for each oxide, which the added thickness mostly repeats.", "note": "This is one small glass. Its step scatters from glass to glass by 0.6 to 1.2 V, depending on the layer, so only the mean of many is a prediction. A state's shares are as the DFT code divides it among the atoms, and another division would give other shares.", "zero_of_the_shifts": "The blank only adds HfO₂ to HfO₂, which should shift nothing, yet its vacuum step lies 0.26 ± 0.05 V from that of the stack with no layer, for an unknown cause. So the zero of these shifts is unsure by about that much, and those from the blank were mostly more negative than the measured ones.", "threshold_shift_of_all_cells_V": {"mean": -0.437, "standard_error": 0.067, "cells": 128, "mean_from_the_stack_with_no_layer": -0.173}, "r2SCAN": {"vacuum_step_hafnia_less_silica_eV": -1.553, "slab_gap_eV": 4.117, "highest_filled_state_shares": {"O": 0.95, "Si": 0.01, "Hf": 0.03, "La": 0.01, "Zr": 0.0}, "lowest_empty_state_shares": {"O": 0.36, "Si": 0.0, "Hf": 0.32, "La": 0.32, "Zr": 0.0}, "threshold_shift_V": 0.585, "largest_force_left_eV_per_angstrom": 0.164, "dopants": {"La": {"effective_coordination_number": 5.51, "oxygen_bond_angstrom": 2.468, "share_of_its_oxygens_on_Si": 0.26, "share_of_its_oxygens_on_Hf": 0.78}, "Zr": {"effective_coordination_number": 5.08, "oxygen_bond_angstrom": 2.076, "share_of_its_oxygens_on_Si": 0.44, "share_of_its_oxygens_on_Hf": 0.44}}, "Si_O_Si_bridges": 43, "oxygens_on_one_Si": 11, "O_O_bonds": 0}, "structure_from_the_learned_potentials": {"cell_angstrom": [10.5, 10.5, 30.0], "elements": "O O O Si O O Si O O Si Si Si O O Si Si O Si O Si O Si Si Si O O Si O Si O O O Si Si O O Si O O Si O O Si O O O O O O O O O O Si O Si Si O O Si O O O O O O O O Si O O O O Hf Hf O O O O O O O O Hf Hf O O Hf O O O Hf O O O O Hf Hf O O O O Hf O Hf O O O Hf O Hf Hf O O O O O Hf Hf Hf O O O Hf Hf O O Hf O Hf O O O Hf O Hf O O O O Hf O Hf O La Zr O O La Zr La O O O O O O Zr O Zr La O O O O O", "tags": "0110111100111100010000100000110111010111101111010000110011100111100010102121122122212112121111111122221112222122121112211221221112222211211222111111111111111111111111", "positions_angstrom": [[9.99, 1.163, 5.675], [7.166, 0.811, 11.469], [2.257, 10.458, 14.523], [6.334, 0.602, 7.465], [9.832, 8.198, 9.653], [9.133, 6.966, 11.695], [7.324, 3.817, 12.4], [0.928, 2.809, 10.667], [8.33, 4.993, 8.168], [7.31, 4.896, 9.432], [0.224, 1.796, 9.64], [4.357, 8.593, 10.152], [10.264, 4.74, 12.352], [0.383, 5.672, 9.925], [10.016, 8.405, 8.056], [2.273, 7.023, 7.285], [2.165, 5.665, 6.387], [8.441, 7.622, 10.347], [5.89, 4.426, 8.751], [10.462, 2.546, 6.464], [2.137, 4.033, 8.457], [7.879, 7.685, 6.242], [4.814, 2.611, 13.525], [8.198, 4.75, 6.551], [9.816, 9.944, 7.555], [5.176, 10.099, 6.913], [4.969, 8.501, 7.135], [7.59, 0.715, 6.447], [10.478, 6.035, 11.465], [7.397, 6.498, 9.848], [8.616, 7.689, 7.68], [9.324, 0.294, 12.98], [8.652, 1.305, 11.904], [1.5, 8.198, 12.913], [2.608, 6.528, 8.81], [7.588, 4.132, 10.807], [9.007, 10.452, 6.23], [3.312, 2.788, 12.942], [2.578, 4.822, 11.001], [6.734, 10.197, 10.41], [1.146, 0.441, 9.691], [3.49, 7.952, 6.691], [4.351, 7.193, 12.775], [7.591, 8.885, 10.825], [9.344, 1.404, 10.426], [5.182, 9.89, 10.677], [8.546, 9.016, 5.478], [7.188, 5.057, 13.442], [6.987, 0.029, 8.83], [0.841, 7.789, 7.334], [8.214, 6.169, 5.708], [1.482, 3.083, 6.104], [4.506, 7.361, 11.17], [2.764, 1.121, 13.386], [6.249, 7.796, 6.397], [5.566, 3.624, 7.352], [1.96, 5.22, 9.581], [5.717, 7.552, 13.583], [2.852, 0.575, 11.849], [2.477, 4.132, 6.872], [10.492, 2.224, 8.047], [5.909, 2.985, 12.438], [8.982, 9.476, 15.6], [2.825, 9.083, 10.06], [0.946, 4.28, 17.243], [5.664, 2.043, 7.665], [4.088, 3.887, 6.724], [4.992, 8.235, 8.724], [1.953, 10.183, 10.852], [6.736, 4.058, 6.304], [1.215, 6.825, 12.148], [9.41, 3.754, 6.121], [3.679, 0.443, 22.508], [4.743, 3.463, 16.884], [2.267, 5.699, 22.993], [2.475, 2.174, 20.842], [2.341, 9.528, 20.853], [8.887, 2.201, 24.472], [8.889, 9.197, 24.474], [10.434, 3.235, 19.847], [1.152, 0.45, 22.708], [6.403, 3.951, 22.708], [0.83, 9.2, 24.52], [5.559, 5.647, 14.738], [10.183, 0.449, 24.1], [2.339, 5.182, 20.739], [7.704, 5.943, 20.881], [2.268, 9.199, 22.993], [6.303, 4.688, 16.59], [8.888, 5.701, 24.475], [7.865, 2.26, 20.693], [8.673, 4.184, 20.264], [1.21, 1.867, 13.606], [3.836, 4.438, 18.488], [3.435, 8.332, 17.096], [1.366, 4.428, 14.514], [5.665, 7.363, 20.458], [7.698, 6.043, 17.295], [8.931, 7.444, 22.515], [3.638, 9.197, 24.466], [8.931, 0.445, 22.517], [0.829, 2.2, 24.521], [4.066, 6.605, 17.876], [6.013, 6.8, 18.537], [1.118, 4.872, 19.216], [6.404, 0.452, 22.707], [3.678, 3.947, 22.51], [1.15, 3.949, 22.705], [4.931, 7.449, 24.094], [10.098, 5.855, 19.987], [7.519, 9.2, 23.0], [2.266, 2.2, 22.992], [5.057, 2.266, 20.195], [6.077, 2.2, 24.521], [5.166, 5.528, 20.852], [8.091, 4.437, 18.462], [2.796, 0.09, 18.562], [4.93, 0.448, 24.093], [10.183, 3.949, 24.099], [2.03, 8.702, 18.945], [1.884, 6.608, 18.297], [1.152, 7.449, 22.707], [6.404, 7.451, 22.709], [4.033, 4.001, 20.502], [4.931, 3.949, 24.094], [6.078, 5.699, 24.522], [8.547, 0.398, 18.663], [9.368, 9.382, 17.545], [8.53, 7.727, 18.346], [7.518, 2.201, 22.999], [3.636, 2.198, 24.463], [3.638, 5.701, 24.464], [0.831, 5.698, 24.519], [10.183, 7.449, 24.099], [7.412, 8.714, 20.842], [9.043, 7.61, 20.364], [3.68, 7.445, 22.508], [5.453, 10.256, 19.712], [10.431, 9.008, 19.803], [8.928, 3.948, 22.517], [7.518, 5.7, 23.001], [6.077, 9.202, 24.521], [3.655, 0.565, 20.354], [3.909, 5.657, 16.101], [8.253, 7.587, 14.188], [1.515, 3.74, 12.351], [4.427, 1.065, 14.007], [0.768, 9.04, 17.303], [10.178, 0.972, 20.411], [6.62, 1.222, 19.23], [1.156, 6.375, 15.87], [6.73, 7.028, 15.776], [5.094, 3.504, 14.826], [3.084, 8.15, 13.266], [0.516, 8.301, 14.216], [0.027, 1.302, 16.02], [9.3, 6.356, 16.009], [0.078, 0.016, 14.515], [3.875, 7.771, 19.646], [1.242, 2.912, 15.792], [3.787, 10.453, 16.354], [1.014, 9.415, 11.953], [8.469, 2.703, 12.721], [3.072, 2.331, 16.338], [5.656, 1.77, 17.506], [4.107, 5.689, 13.305]]}, "structure_after_r2SCAN": {"cell_angstrom": [10.5, 10.5, 30.0], "elements": "O O O Si O O Si O O Si Si Si O O Si Si O Si O Si O Si Si Si O O Si O Si O O O Si Si O O Si O O Si O O Si O O O O O O O O O O Si O Si Si O O Si O O O O O O O O Si O O O O Hf Hf O O O O O O O O Hf Hf O O Hf O O O Hf O O O O Hf Hf O O O O Hf O Hf O O O Hf O Hf Hf O O O O O Hf Hf Hf O O O Hf Hf O O Hf O Hf O O O Hf O Hf O O O O Hf O Hf O La Zr O O La Zr La O O O O O O Zr O Zr La O O O O O", "tags": "0110111100111100010000100000110111010111101111010000110011100111100010102121122122212112121111111122221112222122121112211221221112222211211222111111111111111111111111", "positions_angstrom": [[9.99, 1.163, 5.675], [7.235, 0.782, 11.492], [2.585, 10.38, 14.309], [6.334, 0.602, 7.465], [9.852, 8.17, 9.643], [9.141, 6.856, 11.59], [7.52, 3.814, 12.335], [0.882, 2.806, 10.685], [8.33, 4.993, 8.168], [7.31, 4.896, 9.432], [0.251, 1.788, 9.616], [4.415, 8.579, 10.159], [10.537, 4.929, 12.445], [0.362, 5.536, 9.821], [10.016, 8.405, 8.056], [2.273, 7.023, 7.285], [2.165, 5.665, 6.387], [8.435, 7.59, 10.294], [5.89, 4.426, 8.751], [10.462, 2.546, 6.464], [2.137, 4.033, 8.457], [7.879, 7.685, 6.242], [5.044, 2.631, 13.451], [8.198, 4.75, 6.551], [9.816, 9.944, 7.555], [5.176, 10.099, 6.913], [4.969, 8.501, 7.135], [7.59, 0.715, 6.447], [10.56, 6.056, 11.328], [7.339, 6.504, 9.822], [8.616, 7.689, 7.68], [9.458, 0.261, 12.921], [8.751, 1.249, 11.857], [1.648, 8.172, 12.711], [2.608, 6.528, 8.81], [7.769, 4.14, 10.75], [9.007, 10.452, 6.23], [3.502, 2.82, 12.985], [2.615, 4.824, 10.974], [6.782, 10.188, 10.415], [1.247, 0.482, 9.628], [3.49, 7.952, 6.691], [4.494, 7.035, 12.673], [7.647, 8.875, 10.798], [9.381, 1.297, 10.352], [5.243, 9.851, 10.72], [8.546, 9.016, 5.478], [7.437, 5.028, 13.398], [6.987, 0.029, 8.83], [0.841, 7.789, 7.334], [8.214, 6.169, 5.708], [1.482, 3.083, 6.104], [4.601, 7.293, 11.089], [3.02, 1.118, 13.25], [6.249, 7.796, 6.397], [5.566, 3.624, 7.352], [1.975, 5.21, 9.558], [5.787, 7.483, 13.543], [3.061, 0.737, 11.657], [2.477, 4.132, 6.872], [10.492, 2.224, 8.047], [6.079, 3.044, 12.328], [9.358, 9.37, 15.454], [2.886, 9.08, 10.077], [1.336, 4.207, 17.064], [5.664, 2.043, 7.665], [4.088, 3.887, 6.724], [4.992, 8.235, 8.724], [2.098, 10.287, 10.79], [6.736, 4.058, 6.304], [1.264, 7.078, 11.636], [9.41, 3.754, 6.121], [4.344, 0.391, 22.214], [5.1, 3.202, 16.816], [2.932, 5.648, 22.699], [3.094, 2.138, 20.568], [2.962, 9.473, 20.575], [9.552, 2.15, 24.178], [9.554, 9.145, 24.18], [11.035, 3.136, 19.558], [1.816, 0.399, 22.414], [7.068, 3.9, 22.414], [1.495, 9.149, 24.226], [5.748, 5.619, 14.641], [10.848, 0.398, 23.806], [2.97, 5.188, 20.553], [8.343, 5.865, 20.604], [2.933, 9.148, 22.699], [6.231, 4.884, 16.808], [9.553, 5.65, 24.181], [8.452, 2.198, 20.409], [9.283, 4.117, 19.938], [1.426, 1.782, 13.51], [4.016, 4.273, 18.277], [4.047, 8.249, 16.932], [1.634, 4.302, 14.412], [6.201, 7.418, 20.216], [8.104, 6.027, 17.145], [9.596, 7.393, 22.221], [4.302, 9.146, 24.172], [9.596, 0.394, 22.223], [1.494, 2.149, 24.227], [4.675, 6.452, 17.629], [6.617, 7.006, 18.329], [1.792, 4.771, 18.987], [7.068, 0.401, 22.413], [4.343, 3.895, 22.216], [1.815, 3.898, 22.411], [5.596, 7.398, 23.8], [10.714, 5.744, 19.715], [8.184, 9.149, 22.706], [2.931, 2.149, 22.698], [5.635, 2.254, 19.767], [6.742, 2.148, 24.227], [5.791, 5.496, 20.401], [8.561, 4.344, 18.167], [3.357, 0.027, 18.294], [5.595, 0.397, 23.799], [10.848, 3.898, 23.805], [2.63, 8.593, 18.67], [2.413, 6.534, 18.066], [1.818, 7.398, 22.413], [7.069, 7.4, 22.415], [4.638, 3.971, 20.233], [5.596, 3.898, 23.8], [6.743, 5.648, 24.228], [9.115, 0.319, 18.432], [9.965, 9.314, 17.319], [9.154, 7.619, 18.082], [8.183, 2.149, 22.705], [4.301, 2.146, 24.169], [4.303, 5.65, 24.17], [1.496, 5.647, 24.225], [10.848, 7.397, 23.805], [8.072, 8.674, 20.57], [9.671, 7.508, 20.082], [4.345, 7.394, 22.214], [6.049, 10.165, 19.56], [11.042, 8.937, 19.499], [9.593, 3.897, 22.223], [8.183, 5.649, 22.707], [6.742, 9.15, 24.227], [4.229, 0.517, 20.052], [4.048, 5.794, 15.82], [8.613, 7.415, 14.058], [1.638, 3.699, 12.333], [4.719, 1.046, 13.799], [1.353, 8.898, 16.978], [10.796, 0.901, 20.128], [7.217, 1.111, 18.967], [1.605, 6.319, 15.721], [7.056, 6.895, 15.618], [5.457, 3.439, 14.798], [3.164, 7.886, 13.189], [0.686, 8.176, 14.016], [0.422, 1.094, 15.933], [9.62, 6.233, 15.785], [0.364, -0.086, 14.309], [4.387, 7.639, 19.391], [1.549, 2.791, 15.698], [4.199, 10.287, 16.043], [1.242, 9.599, 12.022], [8.652, 2.684, 12.632], [3.412, 2.222, 16.201], [6.181, 1.587, 17.214], [4.389, 5.495, 13.114]]}, "run_times": ["melt and quench of 2 cells with the learned potential PET-MAD, 64 runs (166 atoms): 2,901 to 5,282 s each on 4 vCPUs (AMD EPYC, Intel Xeon).", "r²SCAN relaxation, 128 runs (166 atoms): 140 to 1,942 s each on 16 vCPUs (AMD EPYC, Intel Xeon).", "HSE06 single point, 4 runs (166 atoms): 425 to 568 s each on 16 vCPUs (AMD EPYC)."]}